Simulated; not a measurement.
{"formula": "RbSbS2", "space_group": "P-1", "property": "electric field gradients and quadrupole couplings", "method": {"name": "r²SCAN+rVV10", "program": "dft", "known_error": "In our tests on 74 crystals, 83 quadrupole couplings of various elements lay typically 10% from the measured ones, and within 25% four times in five, though small ones can be far off."}, "notes": ["The gradients are for atoms at rest. Vzz is the tensor's principal value of largest size. A coupling is the size of eQVzz/h, for the isotope's tabulated quadrupole moment Q (Stone, IAEA, INDC(NDS)-0833, 2021). A site's number counts its element's sites in the structure's order.", "Spin–orbit coupling is left out, which can move the gradients at and beside Sb. In our tests it moved some heavy elements' by next to nothing, and Bi's in Bi₂Se₃ by over half.", "The remaining notes are on the crystal's structure and ground state.", "A measured crystal that otherwise matches it is reported with a distortion to a lower symmetry, which the calculated one lacks.", "The gap in r²SCAN+rVV10 is typically 20 to 30% too narrow, by our tests."], "caution": "Some of these results are doubtful; see the notes after them.", "structure": {"cell": {"a": 6.45, "b": 6.467, "c": 12.095, "alpha": 101.11, "beta": 99.47, "gamma": 103.97}, "sites": [["Rb", "2i", 0.1702, 0.4361, 0.3466], ["Rb", "2i", 0.2118, 0.8907, 0.0778], ["Sb", "2i", 0.2843, 0.9877, 0.5868], ["Sb", "2i", 0.3051, 0.4161, 0.8463], ["S", "2i", 0.2611, 0.0235, 0.8179], ["S", "2i", 0.2915, 0.3754, 0.6239], ["S", "2i", 0.3056, 0.4226, 0.0922], ["S", "2i", 0.3285, 0.983, 0.3665]], "relaxed_in": "r²SCAN+rVV10", "starting_structure": "a calculated one from the Materials Project"}, "values": {"sites": {"Rb1": {"Vzz_1e21_V_per_m2": 2.05, "asymmetry": 0.54, "isotope": "87Rb", "quadrupole_coupling_size_MHz": 6.63, "highest_NQR_line_MHz": 3.47}, "Rb2": {"Vzz_1e21_V_per_m2": -2.84, "asymmetry": 0.38, "isotope": "87Rb", "quadrupole_coupling_size_MHz": 9.17, "highest_NQR_line_MHz": 4.69}, "Sb1": {"Vzz_1e21_V_per_m2": -26.9, "asymmetry": 0.59, "Vzz_axis": "at 45° to its shortest bond (to S)", "isotope": "121Sb", "quadrupole_coupling_size_MHz": 353, "highest_NQR_line_MHz": 99.9}, "Sb2": {"Vzz_1e21_V_per_m2": -28.0, "asymmetry": 0.72, "Vzz_axis": "at 49° to its shortest bond (to S)", "isotope": "121Sb", "quadrupole_coupling_size_MHz": 368, "highest_NQR_line_MHz": 102}, "S1": {"Vzz_1e21_V_per_m2": 12.2, "asymmetry": 0.84, "isotope": "33S", "quadrupole_coupling_size_MHz": 20.6, "highest_NQR_line_MHz": 11.4}, "S2": {"Vzz_1e21_V_per_m2": -12.8, "asymmetry": 0.74, "isotope": "33S", "quadrupole_coupling_size_MHz": 21.5, "highest_NQR_line_MHz": 11.7}, "S3": {"Vzz_1e21_V_per_m2": 13.6, "asymmetry": 0.49, "isotope": "33S", "quadrupole_coupling_size_MHz": 22.9, "highest_NQR_line_MHz": 11.9}, "S4": {"Vzz_1e21_V_per_m2": 12.0, "asymmetry": 0.93, "isotope": "33S", "quadrupole_coupling_size_MHz": 20.2, "highest_NQR_line_MHz": 11.4}}}, "ground_state": {"method": "r²SCAN+rVV10", "program": "dft", "energy_above_hull_meV_per_atom": 0, "magnetic_order": "none"}, "notes_on_the_results": {"notes": ["By Löwdin's projections, Sb1's p orbital along the axis of Vzz holds 1.01 electrons, and the two across it 0.75 each on average; Sb2's p orbital along the axis of Vzz holds 1.04 electrons, and the two across it 0.75 each on average. These counts move charge from anions to cations, so they compare only between sites with like neighbours, and to about 0.03 electron. In our tests such counts followed large changes of a gradient, but not always those of about 10%.", "Where the asymmetry is near 1, Vzz's sign and axis say little.", "The remaining notes are on the crystal's structure and ground state.", "Only estimates put some other structures of this formula higher, so one may still be lower. They rest partly on a stored DFT result in the DFT code's r²SCAN, shifted by a fit to the scale of the DFT code's r²SCAN+rVV10, and partly on a structure that a learned potential relaxed, and DFT didn't."]}, "run_times": {"this_property": ["r²SCAN+rVV10 single point with electric field gradients (16 atoms, 100 k-points): 16 s on 16 vCPUs (AMD EPYC).", "r²SCAN+rVV10 single point (16 atoms, 100 k-points): 20 s on 16 vCPUs (AMD EPYC).", "Together these used 9.6 vCPU-minutes."]}}